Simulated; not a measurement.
{"formula": "Fr2PuSe3", "space_group": "C2/m", "property": "electric field gradients and quadrupole couplings", "method": {"name": "r²SCAN+rVV10", "program": "dft", "known_error": "In our tests on 74 crystals, none a known magnet or with a U, 83 quadrupole couplings lay typically 10% from the measured ones, but small ones can be far off, and in four salts with nearly degenerate d orbitals Fe's Mössbauer splittings were mostly 1.6 to 3 times too large."}, "notes": ["The gradients are for atoms at rest. Vzz is the tensor's principal value of largest size. A site's number counts its element's sites in the structure's order.", "Spin–orbit coupling is left out, which can move the gradients at and beside Pu. In our tests it moved some heavy elements' by next to nothing, and Bi's in Bi₂Se₃ by over half.", "We haven't compared a gradient at Fr1, Fr2 and Fr3 with measurement, so the known error doesn't cover it.", "The gradients are those of the magnetic state, whose order, uneven filling of the orbitals or slight distortion can give a site a gradient or an asymmetry that the structure's symmetry forbids. Where it makes a site's atoms differ, the largest is given.", "The remaining notes are on the crystal's structure and ground state.", "Nearly all the compounds of Fr from which the hull is built are copies of like elements' compounds, so a missing competing phase is likelier than usual.", "A partly filled 5f shell has several states in r²SCAN, and a calculation can end in one that is up to 0.1 eV per atom above the lowest, with another gap and another ranking of the magnetic orders.", "r²SCAN puts the filled 5f levels of plutonium too high and the empty ones too low, so the real gap may be much wider than r²SCAN's.", "With spin–orbit coupling a gap in r²SCAN+rVV10 is usually too narrow, so it needn't be nearer the real one than the gap without.", "r²SCAN+rVV10 can choose the wrong magnetic order, or give one to a crystal that really has none."], "caution": "The crystal's structure or ground state is in some doubt; see the notes after the results.", "structure": {"cell": {"a": 7.818, "b": 13.629, "c": 8.839, "beta": 107.73}, "sites": [["Fr", "2a", 0, 0, 0], ["Fr", "2d", 0, 0.5, 0.5], ["Fr", "4g", 0, 0.3546, 0], ["Pu", "4h", 0, 0.1682, 0.5], ["Se", "4i", 0.1638, 0, 0.6818], ["Se", "8j", 0.2345, 0.201, 0.3075]], "relaxed_in": "r²SCAN+rVV10", "starting_structure": "a guess, made by putting other elements into a known structure and scaling its cell"}, "values": {"sites": {"Fr1": {"Vzz_1e21_V_per_m2": -41.5, "asymmetry": 0.45, "Vzz_axis": "at 17° to its shortest bond (to Se)"}, "Fr2": {"Vzz_1e21_V_per_m2": 30.5, "asymmetry": 0.21, "Vzz_axis": "at 67° to its shortest bond (to Se)"}, "Fr3": {"Vzz_1e21_V_per_m2": -31.6, "asymmetry": 0.22, "Vzz_axis": "at 37° to its shortest bond (to Se)"}, "Pu": {"Vzz_1e21_V_per_m2": null}, "Se1": {"Vzz_1e21_V_per_m2": -8.16, "asymmetry": 0.11}, "Se2": {"Vzz_1e21_V_per_m2": -4.68, "asymmetry": 0.31}}}, "ground_state": {"method": "r²SCAN+rVV10", "program": "dft", "energy_above_hull_meV_per_atom": 51, "magnetic_order": "ferromagnetic", "kind_of_order_is_decided_in_this_method": false}, "notes_on_the_results": {"notes": ["In 10²¹ V/m², Vzz comes out as −11.1 (asymmetry 0.14) at Pu. That isn't given as a value, since the f shell may be partly filled, and this calculation can't be relied on for which of its orbitals are filled.", "The remaining notes are on the crystal's structure and ground state.", "The ground state's moments on plutonium are the spins alone, without the orbital moments that spin–orbit coupling brings. The real moments on plutonium, and their order, may be quite different, or they may vanish.", "The magnetic order is undecided, since the states that were compared may fill their orbitals differently."]}, "run_times": {"this_property": ["r²SCAN+rVV10 single point with electric field gradients (12 atoms, 100 k-points, spin-polarised): 17 min on 16 vCPUs (Intel Xeon)."]}}